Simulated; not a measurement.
{"material": "amorphous SiO₂/largely crystalline HfO₂ with an oxide layer of 75% Ba and 25% Sc", "family": "dipole layers between amorphous silica and largely crystalline hafnia", "design": {"dopant": "Ba", "codopant": "Sc", "share": 25}, "added_cations_1e14_per_cm2": {"Ba": 5.44, "Sc": 1.81}, "method": "Learned potentials made this structure. NEP89 quenched the two films, and PET-MAD relaxed them, and then, with every mass set to 25 u, melted the middle of the stack at 5000 K, held it at 3200 K for 4.5 ps, cooled it to 1400 K in 9 ps and then to 100 K, and relaxed it. r²SCAN at 500 eV (PAW, Γ point, dipole correction) then relaxed it for up to 12 steps, towards 0.12 eV/Å. Atoms tagged 0 stayed where the potentials put them, and those tagged 2 moved as one body. The undoped stacks' and crystalline oxides' values were calculated beforehand in the DFT code, with the same PAW files. A threshold shift is the vacuum step of a blank, which is the same stack with a layer of HfO₂, less this stack's.", "check_against_measurements": "This method missed its check: for six elements, differences between mean shifts were 0.32 V off, where 0.25 was allowed and predicting no change gives 0.44. That supports a large change's direction, and not its size. The other quantities are unchecked. No measured shift was compared for Ba. Measured with Sc alone, in other stacks: −0.05 V for a whole film of its oxide, with fixed charge taken out (Adachi et al., ECS Transactions 11(4), 157, 2007).", "limits": "There is no silicon channel, gate metal or fixed charge, and the layer was put at the interface by hand. The potentials have no explicit long-range electrostatics. PET-MAD's energies favour large dipoles more than r²SCAN's do, so it probably exaggerates differences between layers. The slab's free faces can set its gap. The melt's height is fixed by an assumed volume for each oxide, which the added thickness mostly repeats.", "note": "This is one small glass. Its step scatters from glass to glass by 0.6 to 1.2 V, depending on the layer, so only the mean of many is a prediction. A state's shares are as the DFT code divides it among the atoms, and another division would give other shares.", "zero_of_the_shifts": "The blank only adds HfO₂ to HfO₂, which should shift nothing, yet its vacuum step lies 0.26 ± 0.05 V from that of the stack with no layer, for an unknown cause. So the zero of these shifts is unsure by about that much, and those from the blank were mostly more negative than the measured ones.", "threshold_shift_of_all_cells_V": {"mean": -1.13, "standard_error": 0.088, "cells": 126, "mean_from_the_stack_with_no_layer": -0.873}, "r2SCAN": {"vacuum_step_hafnia_less_silica_eV": -0.794, "slab_gap_eV": 4.207, "highest_filled_state_shares": {"Si": 0.02, "O": 0.92, "Hf": 0.03, "Ba": 0.02, "Sc": 0.01}, "lowest_empty_state_shares": {"Si": 0.03, "O": 0.49, "Hf": 0.14, "Ba": 0.28, "Sc": 0.06}, "threshold_shift_V": -0.984, "largest_force_left_eV_per_angstrom": 0.095, "dopants": {"Ba": {"effective_coordination_number": 5.47, "oxygen_bond_angstrom": 2.711, "share_of_its_oxygens_on_Si": 0.5, "share_of_its_oxygens_on_Hf": 0.5}, "Sc": {"effective_coordination_number": 5.05, "oxygen_bond_angstrom": 2.089, "share_of_its_oxygens_on_Si": 0.09, "share_of_its_oxygens_on_Hf": 0.82}}, "Si_O_Si_bridges": 46, "oxygens_on_one_Si": 5, "O_O_bonds": 0}, "structure_from_the_learned_potentials": {"cell_angstrom": [10.5, 10.5, 30.0], "elements": "Si O O Si O O O O O O O O O O Si O O O O Si O Si O Si O O O Si O O Si O Si Si O O O O O Si O O Si Si Si Si Si O O O O O O Si Si O O O Si Si Si Si O O O O O O Si Si O O O O O Hf O O Hf Hf O O O Hf Hf O Hf O Hf O O Hf O O O O O O O O O O Hf Hf O Hf O Hf Hf Hf O O Hf O O O O O O O O Hf O O O O O O Hf O O Hf O Hf Hf O Hf O Hf Hf Hf O O O O Ba Ba Ba Sc Ba O O Ba Ba O O O O O Sc O", "tags": "01100000110010110111111101010010011001101110101111100110110000110000011012222112121222122211122222122121112111112111221112112121122211112221212211111111111111111", "positions_angstrom": [[5.218, 5.362, 8.259], [1.576, 6.301, 11.823], [7.944, 3.881, 9.641], [4.324, 3.213, 6.37], [1.137, 1.319, 6.186], [6.629, 0.207, 6.389], [0.399, 10.289, 8.34], [4.559, 6.758, 7.7], [1.415, 1.645, 10.487], [9.503, 3.893, 14.727], [2.836, 3.386, 5.729], [2.194, 7.564, 6.916], [0.861, 8.121, 10.151], [7.838, 1.337, 8.506], [1.327, 2.976, 9.585], [9.753, 5.82, 10.373], [4.456, 1.588, 6.499], [9.068, 9.222, 10.09], [5.971, 6.523, 11.91], [9.1, 1.38, 12.341], [5.219, 5.257, 9.869], [4.348, 9.892, 9.743], [3.656, 0.584, 10.533], [6.209, 2.268, 12.248], [0.028, 6.51, 5.768], [9.24, 10.27, 12.569], [10.154, 7.907, 7.921], [0.317, 6.872, 11.073], [5.563, 3.87, 5.494], [4.366, 4.037, 7.793], [0.358, 3.22, 14.087], [4.326, 9.26, 6.548], [7.028, 4.199, 6.196], [9.356, 4.642, 9.296], [9.805, 7.688, 12.148], [3.38, 8.829, 8.912], [7.637, 2.713, 6.404], [5.032, 8.909, 10.938], [2.916, 2.777, 12.219], [1.472, 2.885, 6.465], [2.02, 4.233, 10.336], [7.379, 8.6, 12.094], [5.834, 8.152, 12.158], [0.607, 7.782, 6.598], [2.29, 4.375, 11.948], [0.201, 0.11, 6.719], [8.875, 8.974, 11.69], [6.06, 3.955, 12.178], [10.316, 1.968, 13.175], [7.723, 2.014, 12.977], [5.242, 8.251, 13.659], [1.792, 2.91, 8.056], [9.182, 0.542, 6.408], [5.183, 5.155, 11.488], [7.817, 2.234, 9.836], [9.522, 5.233, 7.818], [6.455, 1.957, 10.65], [9.019, 1.661, 10.772], [10.381, 8.952, 9.154], [7.81, 1.194, 6.904], [5.103, 0.162, 6.941], [3.623, 8.076, 7.487], [10.29, 3.37, 9.435], [5.181, 1.316, 12.916], [5.194, 0.178, 8.548], [0.514, 9.245, 5.884], [6.644, 5.122, 7.491], [0.252, 3.848, 5.992], [9.777, 5.136, 6.23], [2.603, 1.277, 11.589], [1.017, 4.301, 13.015], [8.309, 4.967, 5.508], [5.553, 4.806, 18.78], [5.457, 8.588, 22.681], [5.459, 5.869, 22.496], [1.961, 7.123, 24.078], [1.96, 5.87, 22.496], [5.258, 9.874, 18.729], [9.031, 6.205, 20.466], [5.455, 1.868, 24.07], [3.396, 1.678, 19.996], [3.706, 0.575, 24.434], [8.711, 2.379, 19.809], [7.206, 9.706, 22.967], [0.208, 4.461, 22.984], [1.955, 3.343, 22.688], [3.689, 8.362, 18.33], [7.204, 3.015, 24.504], [8.954, 1.868, 24.072], [8.957, 3.346, 22.691], [5.795, 2.306, 19.592], [3.926, 3.411, 19.196], [8.71, 9.969, 18.572], [7.206, 8.27, 24.5], [1.951, 0.62, 22.483], [8.961, 5.874, 22.503], [8.954, 0.621, 22.484], [1.959, 8.59, 22.68], [8.906, 5.006, 18.861], [0.205, 3.015, 24.506], [5.456, 0.617, 22.482], [6.987, 8.888, 16.444], [3.707, 4.458, 22.977], [1.95, 0.239, 20.268], [0.142, 4.683, 20.872], [5.551, 6.218, 20.251], [3.709, 8.272, 24.499], [2.023, 6.053, 20.176], [5.662, 4.353, 16.373], [7.274, 3.615, 19.215], [7.169, 10.22, 20.774], [1.989, 4.266, 19.069], [5.458, 7.122, 24.079], [2.269, 6.88, 18.307], [0.531, 1.52, 19.612], [10.389, 3.542, 17.316], [7.204, 0.573, 24.439], [3.711, 5.826, 24.451], [3.828, 8.511, 16.299], [3.823, 7.236, 20.228], [0.225, 7.112, 20.047], [3.708, 9.706, 22.963], [4.478, 5.81, 15.653], [7.411, 3.458, 17.236], [7.208, 5.827, 24.457], [7.352, 7.315, 20.001], [8.958, 8.593, 22.689], [0.172, 9.827, 20.872], [9.081, 0.43, 20.245], [5.458, 3.342, 22.685], [0.215, 5.827, 24.46], [1.954, 1.868, 24.071], [3.838, 4.739, 20.8], [5.272, 0.513, 20.357], [5.576, 7.547, 15.874], [5.861, 2.952, 15.097], [0.209, 9.708, 22.965], [0.203, 0.573, 24.44], [8.96, 7.125, 24.085], [0.058, 3.408, 19.212], [7.207, 4.46, 22.982], [3.708, 9.834, 20.923], [3.705, 3.016, 24.5], [0.212, 8.271, 24.499], [4.015, 3.339, 17.217], [2.617, 8.318, 13.29], [7.736, 1.411, 15.7], [2.02, 5.04, 16.376], [9.064, 4.899, 16.614], [0.115, 8.366, 17.665], [2.31, 0.205, 12.743], [2.204, 9.722, 18.593], [8.15, 5.585, 13.4], [3.642, 1.527, 14.865], [7.105, 5.847, 15.777], [5.503, 7.325, 18.044], [1.496, 2.781, 15.088], [10.207, 6.377, 16.242], [7.19, 4.819, 20.884], [6.959, 8.845, 18.44], [3.724, 5.185, 12.175]]}, "structure_after_r2SCAN": {"cell_angstrom": [10.5, 10.5, 30.0], "elements": "Si O O Si O O O O O O O O O O Si O O O O Si O Si O Si O O O Si O O Si O Si Si O O O O O Si O O Si Si Si Si Si O O O O O O Si Si O O O Si Si Si Si O O O O O O Si Si O O O O O Hf O O Hf Hf O O O Hf Hf O Hf O Hf O O Hf O O O O O O O O O O Hf Hf O Hf O Hf Hf Hf O O Hf O O O O O O O O Hf O O O O O O Hf O O Hf O Hf Hf O Hf O Hf Hf Hf O O O O Ba Ba Ba Sc Ba O O Ba Ba O O O O O Sc O", "tags": "01100000110010110111111101010010011001101110101111100110110000110000011012222112121222122211122222122121112111112111221112112121122211112221212211111111111111111", "positions_angstrom": [[5.218, 5.362, 8.259], [1.615, 6.269, 11.791], [7.945, 3.903, 9.66], [4.324, 3.213, 6.37], [1.137, 1.319, 6.186], [6.629, 0.207, 6.389], [0.399, 10.289, 8.34], [4.559, 6.758, 7.7], [1.381, 1.644, 10.468], [9.356, 4.193, 14.536], [2.836, 3.386, 5.729], [2.194, 7.564, 6.916], [0.904, 8.119, 10.101], [7.838, 1.337, 8.506], [1.313, 2.974, 9.572], [9.762, 5.854, 10.372], [4.456, 1.588, 6.499], [9.105, 9.267, 10.097], [5.709, 6.616, 11.984], [8.983, 1.403, 12.401], [5.18, 5.34, 9.862], [4.33, 9.922, 9.72], [3.599, 0.55, 10.566], [6.118, 2.361, 12.186], [0.028, 6.51, 5.768], [9.065, 10.284, 12.595], [10.154, 7.907, 7.921], [0.376, 6.9, 11.054], [5.563, 3.87, 5.494], [4.366, 4.037, 7.793], [0.191, 3.395, 14.003], [4.326, 9.26, 6.548], [7.028, 4.199, 6.196], [9.363, 4.654, 9.3], [9.932, 7.76, 12.138], [3.38, 8.829, 8.912], [7.637, 2.713, 6.404], [5.173, 8.987, 10.795], [2.784, 2.82, 12.205], [1.472, 2.885, 6.465], [2.033, 4.254, 10.243], [7.478, 8.33, 11.931], [5.869, 8.247, 12.048], [0.607, 7.782, 6.598], [2.176, 4.425, 11.865], [0.201, 0.11, 6.719], [8.917, 8.973, 11.684], [6.041, 4.035, 12.017], [10.104, 1.959, 13.399], [7.599, 2.089, 12.945], [5.381, 8.682, 13.505], [1.792, 2.91, 8.056], [9.182, 0.542, 6.408], [5.063, 5.212, 11.472], [7.81, 2.242, 9.842], [9.522, 5.233, 7.818], [6.424, 1.961, 10.614], [8.999, 1.707, 10.829], [10.381, 8.952, 9.154], [7.81, 1.194, 6.904], [5.103, 0.162, 6.941], [3.623, 8.076, 7.487], [10.275, 3.368, 9.422], [5.044, 1.476, 12.869], [5.194, 0.178, 8.548], [0.514, 9.245, 5.884], [6.644, 5.122, 7.491], [0.252, 3.848, 5.992], [9.777, 5.136, 6.23], [2.55, 1.304, 11.604], [0.749, 4.259, 12.716], [8.309, 4.967, 5.508], [5.448, 5.7, 18.32], [5.363, 9.592, 22.218], [5.365, 6.874, 22.034], [1.867, 8.128, 23.616], [1.866, 6.874, 22.034], [5.162, 10.849, 18.221], [8.941, 7.159, 20.004], [5.361, 2.872, 23.607], [3.288, 2.569, 19.524], [3.612, 1.58, 23.972], [8.62, 3.338, 19.441], [7.112, 10.71, 22.504], [0.114, 5.465, 22.522], [1.861, 4.348, 22.225], [3.585, 9.248, 17.855], [7.11, 4.02, 24.042], [8.86, 2.873, 23.61], [8.863, 4.351, 22.229], [5.695, 3.262, 19.258], [3.835, 4.318, 18.802], [8.631, 10.993, 18.074], [7.112, 9.274, 24.038], [1.857, 1.624, 22.021], [8.867, 6.879, 22.04], [8.86, 1.626, 22.021], [1.865, 9.595, 22.218], [8.792, 5.936, 18.402], [0.111, 4.019, 24.043], [5.362, 1.622, 22.02], [7.045, 9.613, 16.155], [3.613, 5.462, 22.514], [1.853, 1.122, 19.785], [0.057, 5.677, 20.422], [5.434, 7.172, 19.75], [3.615, 9.276, 24.037], [1.922, 6.996, 19.683], [5.553, 5.044, 15.951], [7.168, 4.55, 18.829], [7.074, 11.142, 20.273], [1.903, 5.168, 18.644], [5.364, 8.126, 23.617], [2.176, 7.762, 17.779], [0.432, 2.433, 19.197], [10.311, 4.39, 16.971], [7.11, 1.578, 23.977], [3.617, 6.831, 23.989], [3.88, 9.332, 15.86], [3.675, 8.18, 19.764], [0.123, 8.062, 19.515], [3.614, 10.711, 22.5], [4.379, 6.588, 15.345], [7.298, 4.26, 16.876], [7.114, 6.831, 23.994], [7.296, 8.29, 19.597], [8.864, 9.597, 22.226], [0.073, 10.755, 20.411], [9.011, 1.387, 19.791], [5.364, 4.347, 22.222], [0.121, 6.832, 23.997], [1.86, 2.872, 23.609], [3.754, 5.711, 20.345], [5.161, 1.442, 19.893], [5.684, 8.225, 15.576], [5.783, 3.606, 14.734], [0.115, 10.713, 22.502], [0.109, 1.578, 23.977], [8.866, 8.13, 23.622], [-0.035, 4.319, 18.847], [7.113, 5.465, 22.519], [3.613, 10.758, 20.453], [3.611, 4.02, 24.038], [0.118, 9.276, 24.036], [3.933, 4.079, 16.84], [2.721, 8.49, 13.462], [7.705, 2.035, 15.65], [1.896, 5.632, 15.947], [8.953, 5.678, 16.235], [-0.023, 9.182, 17.12], [2.208, 0.281, 12.781], [2.092, 10.611, 18.094], [8.097, 5.641, 12.94], [3.594, 1.903, 14.865], [7.034, 6.557, 15.409], [5.438, 8.215, 17.783], [1.383, 3.155, 15.008], [10.178, 7.064, 15.737], [7.092, 5.817, 20.428], [6.895, 9.794, 18.143], [3.647, 5.118, 12.195]]}, "run_times": ["melt and quench of 2 cells with the learned potential PET-MAD, 64 runs (161 atoms): 2,143 to 4,355 s each on 4 vCPUs (AMD EPYC, Intel Xeon).", "r²SCAN relaxation, 127 runs (161 atoms): 105 to 1,159 s each on 16 vCPUs (AMD EPYC, Intel Xeon).", "HSE06 single point, 4 runs (161 atoms): 403 to 1,160 s each on 16 vCPUs (AMD EPYC, Intel Xeon)."]}